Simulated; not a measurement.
{"formula": "Ba2TeCl2", "space_group": "P-3m1", "property": "refractive index and optical absorption", "method": {"name": "r²SCAN+rVV10 by independent particles, moved to HSE06's gap, without excitons, local fields, phonons or spin–orbit coupling", "program": "dft", "known_error": "In our tests on 54 crystals with direct gaps over 1.2 eV, it missed the refractive index measured below the gap by 3% on average, while Abbe numbers were about a quarter too high, and absorption near the edge was often only half the measured."}, "notes": ["The onsets share the error of HSE06's gap. In our tests on 150 semiconductors to which it gave 1 to 4 eV, HSE06 missed the measured gap by 0.3 eV on average, and was up to about 1 eV too narrow in ionic ones.", "The remaining notes are on the crystal's structure and ground state.", "The gap in r²SCAN+rVV10 is typically 20 to 30% too narrow, by our tests.", "With spin–orbit coupling a gap in r²SCAN+rVV10 is usually too narrow, so it needn't be nearer the real one than the gap without."], "caution": "Some of these results are doubtful; see the notes after them.", "values": {"refractive_index_at_long_wavelengths": 1.98, "electronic_permittivity": 3.93, "refractive_index_at_589_nm": 2.06, "refractive_index_at_589_nm_by_polarisation": {"across c": 2.07, "along c": 2.04}, "birefringence_at_long_wavelengths": 0.022, "birefringence_at_589_nm": 0.03, "abbe_number": 17, "onset_of_direct_absorption_at_1_per_μm_eV": 4.02, "onset_above_band_gap_eV": 0.29, "onset_of_direct_absorption_at_10_per_μm_eV": 4.14, "direct_absorption_at_589_nm_per_μm": 0, "efficiency_of_an_ideal_solar_cell_0.5_μm_thick_by_direct_absorption_percent": 0.0}, "structure": {"cell": {"a": 5.047, "c": 8.3}, "sites": [["Ba", "2d", "1/3", "2/3", 0.2409], ["Te", "1a", 0, 0, 0], ["Cl", "2d", "1/3", "2/3", 0.6252]], "relaxed_in": "r²SCAN+rVV10", "starting_structure": "a calculated one, made by putting other elements into a structure from the Materials Project or the Crystallography Open Database and relaxing it with the learned potential PET-OMat"}, "ground_state": {"method": "r²SCAN+rVV10", "program": "dft", "energy_above_hull_meV_per_atom": 18, "magnetic_order": "none"}, "notes_on_the_results": {"notes": ["Every transition is moved up by 0.53 eV, which makes the least direct gap 4.02 eV, as in HSE06. The band gap in HSE06 is 3.73 eV, and without phonons nothing is absorbed between the two.", "The transition across r²SCAN+rVV10's least direct gap, at M, is allowed: its Kane energy 2|p|²/m is 1.72 eV, as a mean over polarisations (2.6 across c and 0.00 along c).", "The polarisations' onsets lie close together: their spread, from where one reaches 1 per μm to where all do, is 0.07 eV.", "Up to 11 eV, the mean ε₂, smoothed by 0.1 eV, has peaks of 4.7 at 4.7 eV, 8.4 at 6.8 eV and 3.8 at 9.2 eV.", "Spin–orbit coupling, which is left out, narrows the least direct gap by 0.19 eV, and may move the onsets by as much."]}, "run_times": {"this_property": ["HSE06 single point with band energies (5 atoms, 36 k-points, bands at 3 k-points): 14 s on 16 vCPUs (Intel Xeon).", "r²SCAN+rVV10 single point with independent-particle optics (5 atoms, 144 k-points, 67 bands, k·p interpolation between the k-points): 61 s on 4 vCPUs (Intel Xeon).", "r²SCAN+rVV10 single point with independent-particle optics (5 atoms, 144 k-points, 1 k-point for the optics, 23 empty bands): 31 s on 4 vCPUs (Intel Xeon).", "Together these used 9.9 vCPU-minutes."]}}